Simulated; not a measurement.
{"formula": "Mg3HgS4", "space_group": "Pmn2_1", "property": "point defect", "of": {"defect": "S vacancy", "site": ["S", "4b", 0.2413, 0.3389, 0.1282]}, "method": {"name": "DD-RSH-CAM supercell at one k-point, with the atoms held where r²SCAN left them after a search in PBEsol, and corrected for its size", "program": "VASP 6.6.1, with our DFT code for the band gap and the permittivities, and pydefect 0.10.1 for the correction", "known_error": "Seven anion vacancies' levels were 0.2 eV from measured ones on average."}, "notes": ["Charges from +2 to 0 were calculated, in a supercell of 48 atoms whose images lie 9.6 Å apart. There, at one mean-value k-point, away from Γ, VASP relaxed nine defect structures with PBEsol, and then, with r²SCAN, the best at each charge that the defect held. A relaxation stops, often at its first step in the second functional, once it is predicted to gain under 4 meV more in the first or 8 meV in the second, and that gain is counted. One that runs out of steps may have up to 50 meV left. The size correction (after Kumagai and Oba) uses a static permittivity of 8.0 to 8.7 by axis. Of three sites it is on the one that is lowest at a charge of +2, by 0.16 and 0.38 eV in PBEsol. Its other charges were started only there, and on another site its levels may differ.", "VASP then ran DD-RSH-CAM on three of the defect's structures and on the perfect cell, with the atoms held. Those are the states that were stable in r²SCAN or might become so, and the hybrid hasn't tested any other charge. The valence-band top is the perfect cell's highest level, moved by r²SCAN's step from its k-point to the true top, and the gap of 4.1 eV is DD-RSH-CAM's by our DFT code. These values leave out spin–orbit coupling, which hardly changes the ground state's gap. DD-RSH-CAM's share of exact exchange falls from 100% at short range to 22% at long range, which is the inverse of the crystal's electronic permittivity, and is half way between at 0.4 Å.", "Only the nearest neighbours are listed, so longer bonds may be left out.", "The remaining notes are on the crystal's structure and ground state.", "The gap in r²SCAN is typically 20 to 30% too narrow, by our tests."], "caution": "Some of these results are doubtful; see the notes after them.", "structure": {"cell": {"a": 8.114, "b": 7.025, "c": 6.585}, "sites": [["Mg", "2a", 0, 0.1684, 0], ["Mg", "4b", 0.2501, 0.6662, 0.0005], ["Hg", "2a", 0, 0.8333, 0.4975], ["S", "2a", 0, 0.1791, 0.6277], ["S", "2a", 0, 0.8351, 0.1064], ["S", "4b", 0.2413, 0.3389, 0.1282]], "relaxed_in": "r²SCAN", "starting_structure": "a calculated one from the Alexandria database"}, "values": {"host_band_gap_eV": 4.06, "stable_charges": [2, 0], "further_charges_may_be_stable": true, "transition_levels": [{"charges": "+2/0", "above_valence_band_eV": 2.36, "below_conduction_band_eV": 1.7}]}, "ground_state": {"method": "r²SCAN", "program": "our DFT code", "energy_above_hull_meV_per_atom": 29, "magnetic_order": "none"}, "notes_on_the_results": {"notes": ["As the Fermi level rises through the gap, the defect's charge goes from +2 to 0. (+2/0) lies 2.36 eV above the valence-band top and 1.70 eV below the conduction-band bottom. It takes more than one electron at once (negative U), and there the charge +1 lies 0.40 eV higher. No negative state was found to be stable in the gap.", "Counting from the valence-band top, the study from r²SCAN's energies, in HSE06's gap of 3.2 eV, has (+2/0) at 1.61 eV. That puts (+2/0) 1.61 eV below HSE06's conduction-band bottom.", "At a charge of +2, one Mg atom nearby moves 1.2 Å away from the site, and then has 4 S at 2.39 to 2.69 Å, while one other Mg atom moves 0.6 Å away from the site. At a charge of 0, one Hg atom nearby moves 1.2 Å towards the site, and then has 3 S at 3.00 to 3.08 Å and 3 Mg at 3.18 to 3.23 Å.", "No run was made at a negative charge, since the search stops where PBEsol shows no level of the defect's own for more electrons, so such a state isn't ruled out."]}, "run_times": {"this_property": ["Our DFT code, r²SCAN DFPT permittivity and Born charges with their ground state (16 atoms, 48 k-points, further k-points of its own for the field's response): 29 s on 16 vCPUs (AMD EPYC).", "Our DFT code, RPA@r²SCAN dielectric matrix at one q-point with its ground state (16 atoms, 2 k-points, 1,566 empty bands, 150 eV screening cutoff): 45 s on 16 vCPUs (AMD EPYC).", "Our DFT code, DD-RSH-CAM single point (16 atoms, 36 k-points): 2.4 min on 16 vCPUs (AMD EPYC).", "Our DFT code, r²SCAN single point (16 atoms, 36 k-points): 15 s on 4 vCPUs (AMD EPYC).", "Our DFT code, HSE06 single point (16 atoms, 36 k-points): 96 s on 16 vCPUs (AMD EPYC).", "Our DFT code, r²SCAN single point with band energies (16 atoms, 54 k-points, bands at 4 k-points): 17 s on 4 vCPUs (AMD EPYC).", "Our DFT code, r²SCAN DFPT Γ-point phonons, permittivity and Born charges with their ground state (16 atoms, 48 k-points, further k-points of its own for the field's response): 66 s on 16 vCPUs (AMD EPYC).", "pydefect, finite-size charge corrections, 10 runs: 2 s each on 4 vCPUs, summing to 20 s.", "Its runs, timed or not, include those on the perfect crystal, and the semilocal search for the defect's structures."]}}